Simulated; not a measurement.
{"formula": "HfPtZn2", "space_group": "Cmcm", "property": "orbital make-up of the electronic states", "method": {"name": "r²SCAN, with Löwdin's projections of the states", "program": "our DFT code", "known_error": "In our tests on 61 crystals, our DFT code and VASP agreed within 0.05 eV on a centre and 1 point on a share nine times in ten, but another choice of orbitals often changes a share by 10 to 60% of itself, and typically moves a centre by 0.1 eV, or by 0.3 for an early metal's d and 0.7 for a metal's p."}, "notes": ["Our DFT code projects the states on free atoms' orbitals, made orthogonal by Löwdin's method, and our own script averages over energy, so counts and shares are approximate.", "A shell's centre is the mean energy of the middle 80% of its filled states, over all its element's atoms, and its marks are the means around their 10% and 90% points. Its count includes its share of the bonds, so a formally empty shell has one too.", "In our tests against measurement (in arXiv:1505.05245 and arXiv:2007.11150), r²SCAN put the d states of Zn and Cd 1.6 to 3.2 eV too high.", "Energies are from the Fermi level, and states are counted down to −12 eV, or −17 for Hf 5d and Zn 3d. A shell may have gaps between its marks, so its centre is a mean and needn't be a level. Weight in a distant band can pull a mark far out, and the centre too.", "Densities of states are of both spins, and are converged to about 5%, except beside narrow peaks and in dips. Those at the Fermi level are averaged over about 0.1 eV, so beside a steep edge they take in its tail.", "The rest of the states lies in shells that aren't named, such as most elements' outer s, or in no orbital, as between the atoms. Most metals' empty p shells aren't projected on, so their neighbours' counts and shares take in part of that weight.", "These states are calculated without spin–orbit coupling, which would split Hf 5d and Pt 5d."], "structure": {"cell": {"a": 5.569, "b": 11.038, "c": 4.213}, "sites": [["Hf", "4c", 0, 0.2084, 0.25], ["Pt", "4c", 0, 0.6404, 0.25], ["Zn", "8g", 0.234, 0.9377, 0.25]], "relaxed_in": "r²SCAN", "starting_structure": "a calculated one from the Open Quantum Materials Database"}, "values": {"filled_shells": {"Hf 5d": {"electrons_per_atom": 3.3, "centre_eV": -2.73, "lower_mark_eV": -6.2, "upper_mark_eV": -0.4}, "Pt 5d": {"electrons_per_atom": 9.0, "centre_eV": -4.07, "lower_mark_eV": -5.8, "upper_mark_eV": -2.7}, "Zn 3d": {"electrons_per_atom": 10.0, "centre_eV": -7.56, "lower_mark_eV": -8.1, "upper_mark_eV": -6.9}}, "states_at_the_fermi_level_per_eV_per_atom": 0.28, "mean_states_per_eV_per_atom_in_ranges_from_the_fermi_level": {"−1.5 to 0 eV": 0.45, "−0.3 to 0 eV": 0.38, "0 to 0.3 eV": 0.3, "0 to 1.5 eV": 0.41}, "shares_at_the_fermi_level_percent": {"Hf 5d": 48, "Pt 5d": 12, "Zn 3d": 1, "the rest": 39}, "states_at_the_fermi_level_per_eV_per_atom_of_its_element": {"Hf 5d": 0.53, "Pt 5d": 0.13, "Zn 3d": 0.008}}, "ground_state": {"method": "r²SCAN", "program": "our DFT code", "energy_above_hull_meV_per_atom": 18, "magnetic_order": "none"}, "notes_on_the_results": {"notes": ["Within 1.5 eV of the Fermi level the density of states, per eV and atom and averaged over about 0.1 eV, is highest (0.60) at +1.40 eV. Within 1.5 eV of the Fermi level it is lowest (0.27) at +0.05 eV."]}, "run_times": {"this_property": ["Our DFT code, r²SCAN single point with density of states (8 atoms, 441 k-points, 2,704-point k-mesh for the density of states): 22 s on 16 vCPUs (AMD EPYC)."]}}